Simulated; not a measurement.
{"formula": "Li5PaS5", "space_group": "C2/m", "property": "effective masses", "method": {"name": "r²SCAN without spin–orbit coupling or phonons, as the bare bands' conductivity masses, averaged over each edge's carriers at 300 K", "program": "The DFT code and BoltzTraP2 26.3.1"}, "notes": ["A carrier's mass is the harmonic mean over directions.", "The distance to the next band is the least at one k-point, among the states within 0.1 eV of the edge.", "In reality an actinide's 5f bands are much changed by spin–orbit coupling and by correlation, which are left out, so the figures for any edge that is made of them are only a rough guide.", "Coordinates of k are in the reciprocal axes of the conventional cell.", "The remaining notes are on the crystal's structure and ground state.", "Few compounds of Pa have been made, so a missing competing phase is likelier than usual.", "The gap in r²SCAN is typically 20 to 30% too narrow, by our tests.", "With spin–orbit coupling a gap in r²SCAN is usually too narrow, so it needn't be nearer the real one than the gap without."], "caution": "Some of these results are doubtful; see the notes after them.", "structure": {"cell": {"a": 12.16, "b": 5.299, "c": 7.405, "beta": 110.03}, "sites": [["Li", "2a", 0, 0, 0], ["Li", "4i", 0.3034, 0, 0.1745], ["Li", "4i", 0.3094, 0, 0.6341], ["Pa", "2c", 0, 0, 0.5], ["S", "2d", 0, 0.5, 0.5], ["S", "4i", 0.1512, 0, 0.3187], ["S", "4i", 0.1695, 0, 0.8292]], "relaxed_in": "r²SCAN", "starting_structure": "a calculated one from the Open Quantum Materials Database"}, "values": {"electron_mass_mₑ": 8.2, "electron_masses_by_direction_mₑ": {"along b": 3.7, "at 4° from [10−1]": 16, "at 25° from [101]": 26}, "electron_density_of_states_mass_mₑ": 12, "effective_density_of_conduction_states_at_300_K_per_cm3": 1e+21, "conduction_bottom_at": "zone-boundary point k = (0.5, 0.5, 0)", "distance_to_the_next_conduction_band_eV": 0.0, "hole_mass_mₑ": 1.1, "hole_masses_by_direction_mₑ": {"at 27° from the normal to the ab plane": 0.75, "along b": 0.78, "along [10−1]": 4.5}, "hole_density_of_states_mass_mₑ": 4.4, "effective_density_of_valence_states_at_300_K_per_cm3": 2.3e+20, "valence_top_at": "near k = (0.22, 0.5, −0.11)", "distance_to_the_next_valence_band_eV": 0.01}, "ground_state": {"method": "r²SCAN", "program": "dft", "energy_above_hull_meV_per_atom": 33, "magnetic_order": "none"}, "notes_on_the_results": {"on_the_method": {"known_error": "We have no test on bands as narrow as its electrons', whose masses depend strongly on the functional, and whose real carriers often hop as small polarons."}}, "run_times": {"this_property": ["r²SCAN single point with band energies, 3 runs (11 atoms, 36 k-points): from 11 s (bands at 1 k-point) to 16 s (bands at 35 k-points) on 4 vCPUs (Intel Xeon), summing to 39 s.", "r²SCAN single point with band energies, 4 runs (11 atoms, 36 k-points): from 4 s (bands at 265 k-points) to 11 s (bands at 283 k-points) on 16 vCPUs, summing to 33 s.", "BoltzTraP2, band interpolation and Boltzmann transport (11 atoms, 8 bands, 615 irreducible k-points): 29 s on 4 vCPUs (AMD EPYC).", "Together these used 13 vCPU-minutes."]}}